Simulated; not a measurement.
{"formula": "SbSCl9", "space_group": "R-3m", "property": "Bader charges", "method": {"name": "r²SCAN+rVV10, with Bader's analysis of the density", "program": "our DFT code", "known_error": "In our tests on over 100 crystals, our DFT code's and VASP's mean charges of an element differed by 0.01 e in the median, and by about 0.3 e at most, in perchlorates, where our DFT code's match a calculation with all the electrons."}, "notes": ["Sites are numbered by element in the order of the structure's list, and are given only where an element's atoms differ by 0.05 e or more.", "A Bader charge is not an oxidation state: in a salt it's usually smaller, and in an alloy it also counts how the atoms share the space.", "Our own script averages the atoms' charges, and gives any maximum of the density on a bond between two like atoms of a non-metal or metalloid to those atoms.", "The values leave out spin–orbit coupling.", "The remaining notes are on the crystal's structure and ground state.", "In a crystal of molecules, the gap in r²SCAN+rVV10 was typically 35 to 45% narrower than by G₀W₀ in our tests."], "values": {"mean_charges_e": {"Sb": 2.35, "S": 1.0, "Cl": -0.37}, "charges_of_unlike_sites_e": {"Cl1": -0.08, "Cl2": -0.5, "Cl3": -0.54}, "mean_basin_volumes_Å3": {"Sb": 12.1, "S": 13.5, "Cl": 29.2}}, "structure": {"cell": {"a": 10.504, "c": 18.16}, "sites": [["Sb", "3a", 0, 0, 0], ["Sb", "3b", 0, 0, 0.5], ["S", "6c", 0, 0, 0.2075], ["Cl", "18h", 0.0994, 0.9006, 0.746], ["Cl", "18h", 0.108, 0.892, 0.0754], ["Cl", "18h", 0.1074, 0.8926, 0.4242]], "relaxed_in": "r²SCAN+rVV10", "starting_structure": "a calculated one from the Materials Project"}, "ground_state": {"method": "r²SCAN+rVV10", "program": "our DFT code", "energy_above_hull_meV_per_atom": 0, "magnetic_order": "none"}, "run_times": {"this_property": ["Our DFT code, r²SCAN+rVV10 single point with Bader charges (22 atoms, 72 k-points): 11 s on 16 vCPUs (AMD EPYC)."]}}